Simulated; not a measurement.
{"formula": "ZnC2S2O6F6", "space_group": "R-3", "property": "dielectric response", "method": {"name": "r²SCAN perturbation theory for the field, and r²SCAN+rVV10 finite displacements for the vibrations, at 0 K", "program": "dft", "known_error": "In our tests against measurements, in r²SCAN, electronic permittivities of main-group and closed-shell compounds were typically 4% too high (65 crystals), and static ones under 20 were 4% off (85, mostly measured at room temperature)."}, "notes": ["The indices and the reflectance, at normal incidence, hold well below the gap and above the vibrations, and the polarisability is by Clausius and Mossotti's relation. A single permittivity is a mean over directions, and the single index and the reflectance follow from the mean electronic permittivity. The principal indices are listed lowest first, and the birefringence is their spread.", "Tensors have x along a and y in the plane of a and b, and a Born tensor is that of the atom at its site's listed position, with a row for each direction of the field.", "The listed frequencies are harmonic, at Γ and transverse, with each degenerate set given once. Stability away from Γ wasn't calculated.", "The remaining notes are on the crystal's structure and ground state.", "The gap in r²SCAN+rVV10 is typically 20 to 30% too narrow, by our tests."], "structure": {"cell": {"a": 4.868, "c": 30.664}, "sites": [["Zn", "3a", 0, 0, 0], ["C", "6c", 0, 0, 0.2212], ["S", "6c", 0, 0, 0.2814], ["O", "18f", 0.0311, 0.39, 0.3738], ["F", "18f", 0.0212, 0.2675, 0.2068]], "relaxed_in": "r²SCAN+rVV10", "starting_structure": "a calculated one from the Materials Cloud three-dimensional crystals database, as copied in the data set Massive Atomic Diversity"}, "values": {"static_permittivity": 3.94, "electronic_permittivity": 2.26, "ionic_permittivity": 1.67, "refractive_index": 1.5, "principal_refractive_indices": [1.487, 1.512, 1.512], "birefringence": 0.025, "reflectance_below_the_gap": 0.04, "electronic_polarisability_Å3_per_formula_unit": 14.8, "static_permittivity_tensor": [[4.31, 0, 0], [0, 4.31, 0], [0, 0, 3.18]], "electronic_permittivity_tensor": [[2.29, 0, 0], [0, 2.29, 0], [0, 0, 2.21]], "born_charges_e": [{"site": "Zn", "mean": 2.46, "tensor": [[2.66, -0.41, 0], [0.41, 2.66, 0], [0, 0, 2.06]]}, {"site": "C", "mean": 1.95, "tensor": [[1.88, -0.02, 0], [0.02, 1.88, 0], [0, 0, 2.1]]}, {"site": "S", "mean": 2.91, "tensor": [[3.36, 0.39, 0], [-0.39, 3.36, 0], [0, 0, 2.0]]}, {"site": "O", "mean": -1.34, "tensor": [[-1.51, -0.65, -0.43], [-0.54, -1.53, -0.36], [-0.41, -0.38, -0.99]]}, {"site": "F", "mean": -0.69, "tensor": [[-0.45, 0.29, -0.17], [0.3, -0.9, 0.38], [-0.16, 0.33, -0.72]]}], "infrared_active_frequencies_cm-1": [55, 159, 169, 239, 254, 353, 356, 521, 585, 612, 768, 1017, 1160, 1208, 1219], "permittivity_that_each_adds": [0.11, 0.84, 0.09, 0.05, 0.01, 0.04, 0.04, 0.04, 0.02, 0.11, 0.0, 0.08, 0.05, 0.01, 0.21], "other_optical_frequencies_cm-1": [58, 66, 75, 112, 138, 231, 253, 357, 360, 519, 581, 646, 767, 1073, 1164, 1209, 1213], "highest_polar_longitudinal_frequency_cm-1": 1311}, "ground_state": {"method": "r²SCAN+rVV10", "program": "dft", "energy_above_hull_meV_per_atom": 127, "magnetic_order": "none"}, "notes_on_the_results": {"notes": ["Of the 1.67 that the ions add to the mean permittivity, 0.84 comes from the vibration at 159 cm⁻¹ (kinetic energy 57% Zn and 31% O) and 0.21 from that at 1219 cm⁻¹ (56% O and 41% S). The lowest vibration that adds 0.1 or more is at 55 cm⁻¹ (59% F and 24% O), and adds 0.11. The polar vibrations' mean frequency, weighted by what each adds and taken over inverse squares, is 151 cm⁻¹.", "The lowest optical vibration's kinetic energy is 59% F and 24% O, and the highest one's 56% O and 41% S.", "The structure's symmetry forbids piezoelectricity."]}, "run_times": {"this_property": ["r²SCAN+rVV10 finite-difference Γ-point phonons with their ground state (17 atoms, 49 k-points): 52 s on 16 vCPUs (AMD EPYC).", "r²SCAN DFPT permittivity and Born charges with their ground state (17 atoms, 49 k-points, further k-points of its own for the field's response): 10 s on 16 vCPUs (AMD EPYC).", "Together these used 17 vCPU-minutes."]}}